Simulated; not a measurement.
{"formula": "Cs2Hg3Cl8", "space_group": "C2/m", "property": "relaxed structure and formation energy", "method": {"name": "r²SCAN+rVV10", "program": "dft"}, "notes": ["The values with spin–orbit coupling rest on a further run, with no atom moved. All the others leave it out.", "The hull is built from a list of measured and predicted phases of these elements, in the same method. Most of those were relaxed by a learned potential and then loosely by DFT, which in a few left the potential's cell as it was.", "A label such as Hg1 counts that element's sites, in the structure's order.", "The formation energy is relative to bcc Cs, solid Hg and Cl₂ molecules.", "The gap of a halide in r²SCAN+rVV10 is typically 25 to 35% too narrow, by our tests."], "caution": "Some of these results are doubtful; see the notes after them.", "structure": {"cell": {"a": 15.629, "b": 10.319, "c": 5.671, "beta": 106.57}, "sites": [["Cs", "4i", 0.2644, 0, 0.9811], ["Hg", "2a", 0, 0, 0], ["Hg", "4h", 0, 0.3062, 0.5], ["Cl", "4i", 0.1103, 0, 0.3791], ["Cl", "4i", 0.3987, 0, 0.595], ["Cl", "8j", 0.0989, 0.2345, 0.8856]], "relaxed_in": "r²SCAN+rVV10", "before_relaxation": {"source": "a calculated one from the Alexandria database", "space_group": "C2/m", "cell": {"a": 15.916, "b": 10.594, "c": 6.434, "beta": 110.53}, "sites": [["Cs", "4i", 0.2712, 0, 0.9282], ["Hg", "2a", 0, 0, 0], ["Hg", "4h", 0, 0.3143, 0.5], ["Cl", "4i", 0.1308, 0, 0.3161], ["Cl", "4i", 0.3941, 0, 0.5573], ["Cl", "8j", 0.0971, 0.2287, 0.8557]]}}, "values": {"formation_energy_eV_per_atom": -1.304, "energy_above_hull_meV_per_atom": 49, "cohesive_energy_eV_per_atom": 2.4, "band_gap_eV": 3.31, "gap_is_direct": false, "least_direct_gap_eV": 3.43, "density_g_per_cm3": 4.36, "volume_Å3_per_atom": 33.72, "magnetic_order": "none", "formation_energy_with_spin_orbit_eV_per_atom": -1.301, "band_gap_with_spin_orbit_eV": 3.28, "least_direct_gap_with_spin_orbit_eV": 3.39, "dimensions_of_bonding": 3, "is_polar": false, "nearest_neighbours_Å": {"Hg–Cl": 2.34, "Cs–Cl": 3.42}, "neighbours": {"Cs": "8 Cl at 3.42 to 3.74 Å [CsCl₈ cube]", "Hg1": "6 Cl (2 at 2.34 and 4 at 3.04 Å, the nearest two 180° apart)", "Hg2": "4 Cl (2 at 2.41 and 2 at 2.70 Å, the nearest two 144° apart) [HgCl₄, with angles of 84, 98, 108 and 144°]", "Cl1": "1 Hg at 2.34 Å and 2 Cs at 3.57 and 3.74 Å", "Cl2": "2 Hg at 2.70 Å (96° apart) and 2 Cs at 3.44 and 3.52 Å", "Cl3": "2 Hg at 2.41 and 3.04 Å (102° apart) and 2 Cs at 3.42 and 3.47 Å"}, "lowest_mixture_of_other_formulas": [{"formula": "CsHgCl3", "space_group": "P3_2", "share_of_atoms": 0.673, "formation_energy_eV_per_atom": -1.502, "structure_is_from": "the Materials Project"}, {"formula": "CsHg5Cl11", "space_group": "C2/m", "share_of_atoms": 0.327, "formation_energy_eV_per_atom": -1.046, "structure_is_from": "the Materials Project"}], "energy_above_that_mixture_meV_per_atom": 49}, "notes_on_the_results": {"notes": ["DFT reaches this structure both by itself and after a learned potential has taken the relaxation's first steps. No distortion of lower symmetry was looked for, except any that an order of spins or orbitals brings, so the crystal may be unstable against one.", "The crystal's relaxation moved far from the starting structure.", "Through its 6 Cl, Hg1 shares corners with 4 Hg (Hg–Cl–Hg 102°). Through its 4 Cl, Hg2 shares an edge with 1 Hg, and corners with 2 Hg (Hg–Cl–Hg 102°). That count leaves out Cs.", "Another structure of this formula, one built by analogy with a form of Cs₂Hg₃I₈, in space group Cm, lies 5 meV per atom above the crystal, which counts as a tie, and its volume is about 7% smaller.", "No moments survive from a start with parallel spins.", "The band gap is indirect, from a point near k = (0, 0.4, 0) to Γ. At their nearest, the two edges' k-points lie 0.24 Å⁻¹ apart. The least direct gap lies at a point near k = (0, 0.13, 0). Here k is in the reciprocal axes of the conventional cell."], "on_the_method": {"known_error": "On compounds with a large volume per atom in our tests, it missed measured formation enthalpies by 0.06 eV per atom and volumes by 1.7% on average. Its competing phases and elements may have used any of our builds. Put on one zero, their energies agreed within 0.13 meV per atom in nine of ten, but about one magnetic run in fifty ended in another state."}}, "run_times": {"relaxation_and_ground_state": ["The learned potential PET-MAD, first guess at the structure, which DFT may not use (13 atoms): 12 s on 4 vCPUs (AMD EPYC).", "r²SCAN+rVV10 single point, 3 runs (13 atoms): from 13 s (18 k-points) to 23 s (24 k-points, spin-polarised) on 4 vCPUs (Intel Xeon), summing to 59 s.", "r²SCAN+rVV10 single point (13 atoms, 96 k-points): 13 s on 16 vCPUs (Intel Xeon).", "r²SCAN+rVV10 relaxation, 3 runs (13 atoms): from 6 s (18 k-points, 2 steps) to 14 s (12 k-points, 7 steps) on 16 vCPUs (Intel Xeon), summing to 33 s.", "r²SCAN+rVV10 single point with band energies (13 atoms, 30 k-points, bands at 76 k-points): 13 s on 16 vCPUs (Intel Xeon).", "r²SCAN+rVV10 single point with band energies, 2 runs (13 atoms, 30 k-points): 15 s (bands at 9 k-points) and 21 s (bands at 14 k-points) on 4 vCPUs (Intel Xeon).", "r²SCAN+rVV10+SOC single point with band energies (13 atoms, 18 k-points, bands at 12 k-points): 20 s on 16 vCPUs (Intel Xeon).", "Together these used 28 vCPU-minutes."]}}